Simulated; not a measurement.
{"formula": "Rb2AgNbS4", "space_group": "Fddd", "property": "band gap", "method": {"name": "HSE06, without phonons or spin–orbit coupling, but for the values that name the coupling", "program": "dft", "known_error": "In our tests on nine compounds of Cu with an early transition metal, HSE06 was usually too wide, by 0.3 eV on average, and in two such oxides of Ag it was within 0.25."}, "notes": ["HSE06's band edges were sought on its k-mesh, at points where the ground state's bands lie at or near their edges, and where its own levels pointed to a narrower gap. So a place that symmetry doesn't fix is usually taken from those bands, and is only rough.", "Coordinates of k are in the reciprocal axes of the conventional cell."], "structure": {"origin_choice": 2, "cell": {"a": 5.906, "b": 13.459, "c": 23.266}, "sites": [["Rb", "16g", 0.125, 0.125, 0.4443], ["Ag", "8a", 0.125, 0.125, 0.125], ["Nb", "8b", 0.125, 0.125, 0.625], ["S", "32h", 0.0917, 0.2737, 0.9322]], "relaxed_in": "r²SCAN+rVV10", "starting_structure": "a measured one from the Crystallography Open Database"}, "values": {"band_gap_eV": 3.13, "gap_type": "indirect, but nearly direct", "valence_top_at": "near k = (0.49, 0, 0)", "conduction_bottom_at": "Γ", "least_direct_gap_eV": 3.15, "least_direct_gap_at": "near k = (0.49, 0, 0)", "band_gap_with_spin_orbit_eV": 3.13}, "ground_state": {"method": "r²SCAN+rVV10", "program": "dft", "energy_above_hull_meV_per_atom": 0, "band_gap_eV": 2.47, "magnetic_order": "none"}, "notes_on_the_results": {"notes": ["Spin–orbit coupling doesn't change the gap in r²SCAN on this structure, and so is taken not to change HSE06's."]}, "run_times": {"this_property": ["HSE06 single point with band energies (16 atoms, 24 k-points, bands at 2 k-points): 38 s on 16 vCPUs (AMD EPYC).", "r²SCAN single point, 2 runs (16 atoms): 11 s (20 k-points) and 24 s (120 k-points) on 4 vCPUs (AMD EPYC).", "r²SCAN single point with band energies (16 atoms, 20 k-points, bands at 64 k-points): 11 s on 16 vCPUs (AMD EPYC).", "r²SCAN single point with band energies (16 atoms, 20 k-points, bands at 20 k-points): 22 s on 4 vCPUs (AMD EPYC).", "r²SCAN+SOC single point with band energies (16 atoms, 20 k-points, with a search for the band edges over many further k-points): 21 s on 16 vCPUs (AMD EPYC).", "Together these used 22 vCPU-minutes.", "Of these, the runs added for a study of the band edges with spin–orbit coupling (methods run: r²SCAN, r²SCAN+SOC) used 12 vCPU-minutes.", "A calculation may also rest on runs that weren't added for it."]}}